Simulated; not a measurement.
{"property": "energy of a planar fault", "host": "BAs", "host_structure": "zinc-blende", "fault": "antiphase boundary on (1 1 2)", "series": ["The antiphase boundary on (1 1 2) in zinc-blende crystals", "Planar faults in zinc-blende BAs"], "definition": "The energy is the excess over the perfect crystal, for each unit of the fault's area. The two elements change places across the boundary, so that as built like atoms bond, as many of each. The cell's two boundaries aren't equivalent, and the energy is their mean.", "method": "r²SCAN, with plane waves and PAW, in a periodic cell of 120 atoms with no vacuum, and two boundaries in its 59 Å. The learned potential PET-MAD relaxed 4 shaken starts, and 4 in cells doubled in the plane. r²SCAN relaxed the ideal structure, the potential's lowest and a shake of the best, with the atoms and the cell's third vector free. No atom was added or removed. The plane waves faded out smoothly about a cutoff of 390 eV, with Gaussian smearing of 0.01 eV, and energies are taken to zero width. It was relaxed on 8×3×1 k-points, and its energy is on 14×6×1. The DFT code's search for lower electronic states ran on each final structure, and included magnetic ones. HSE06, PBEsol and LDA repeated it as single points on r²SCAN's structures, at 300, 300 and 300 eV. The structures were scaled by 0.997 for PBEsol and 0.989 for LDA, which brings the pure host to that functional's own volume. HSE06 took the coarser mesh, and its energies add r²SCAN's change from that to the finer one. TASK gave band edges alone. There is no spin–orbit coupling, and no vibration or temperature. Neighbours are listed out to 2.53 Å, or to 1.22 times the nearest one's distance if that is more.", "known_errors": "Boundaries of this sort haven't been checked against measurements. Cells half as long again moved 14 faults' energies by 1.2 mJ/m² (0.5%) on average, and at most by 9 (2.5%). A search with about three times the starts changed none of 19 boundaries drawn at random.", "doubts": ["Some of these results are doubtful; see the notes after them."], "fault_energy_mJ_per_m2": {"r2SCAN": 746, "HSE06": 777, "PBEsol": 691, "LDA": 726}, "agreement": "The methods agree on the sign. They span 86, or 12% of their mean size.", "band_edges": {"about": "These are one-electron levels of the repeated cell, with no exciton. Each shift is from the perfect crystal's edge, aligned by the atoms' potentials midway between faults, and a narrowing over the gap means that the bands overlap. r²SCAN looked for the edges at the crystal's valleys and along lines of the plane's zone, and the other functionals took its best k-points, which are in the cell's first two reciprocal vectors. A share is a level's within 4 Å of a fault's middle, where 27% of the atoms lie. A level that the fault binds weakly or repels depends on the faults' spacing. A shift away from the gap comes from the repetition, and a lone fault has none. Against 12 measured falls of an exciton's energy at stacking faults, HSE06's narrowing had a median error of 23% (0.03 eV). It was within 15% for six of seven faults in 4H-SiC and 78% too large for the (4,1) fault, and 31 to 52% too small in GaN, ZnO and GaAs. Other boundaries' levels weren't checked. Cells half as long again moved five narrowings by 0.02 eV (14%) on average, and more than doubled 3C-SiC's, which is polar.", "HSE06": {"perfect_gap_eV": 1.827, "narrowing_eV": 0.598, "last_filled_level": {"shift_eV": 0.152, "share_near_a_fault": 0.57, "k_in_the_plane": [0.0, 0.0]}, "first_empty_level": {"shift_eV": -0.446, "share_near_a_fault": 0.86, "k_in_the_plane": [0.45, 0.0]}}, "r2SCAN": {"perfect_gap_eV": 1.375, "narrowing_eV": 0.58, "last_filled_level": {"shift_eV": 0.136, "share_near_a_fault": 0.57, "k_in_the_plane": [0.0, 0.0]}, "first_empty_level": {"shift_eV": -0.444, "share_near_a_fault": 0.86, "k_in_the_plane": [0.45, 0.0]}}, "TASK": {"perfect_gap_eV": 1.59, "narrowing_eV": 0.628, "last_filled_level": {"shift_eV": 0.135, "share_near_a_fault": 0.58, "k_in_the_plane": [0.0, 0.0]}, "first_empty_level": {"shift_eV": -0.492, "share_near_a_fault": 0.87, "k_in_the_plane": [0.45, 0.0]}}, "agreement_on_the_narrowing": "The methods agree on the sign. They span 0.048, or 8% of their mean size."}, "at_the_fault_r2SCAN": {"energy_for_each_cell_of_the_plane_meV": 1306.3, "area_of_that_cell_ang2": 28.04, "on_the_coarser_mesh_mJ_per_m2": 747, "expansion_along_the_normal_ang": 0.025, "nearest_inequivalent_atoms": [{"element": "As", "height_ang": -2.41, "neighbours_ang": "1 B at 2.073, 2 B at 2.080, 1 B at 2.150", "bader_charge_e": -0.2}, {"element": "As", "height_ang": -2.37, "neighbours_ang": "1 B at 2.067, 1 B at 2.079, 2 B at 2.086", "bader_charge_e": -0.23}, {"element": "As", "height_ang": -1.6, "neighbours_ang": "1 B at 2.054, 2 B at 2.062, 1 As at 2.424", "bader_charge_e": -0.2}, {"element": "B", "height_ang": -1.53, "neighbours_ang": "1 As at 2.054, 2 As at 2.065, 1 As at 2.078", "bader_charge_e": 0.2}, {"element": "As", "height_ang": -1.4, "neighbours_ang": "2 B at 2.083, 2 B at 2.091", "bader_charge_e": -0.25}, {"element": "B", "height_ang": -1.33, "neighbours_ang": "1 B at 1.732, 3 As at 2.085", "bader_charge_e": 0.25}, {"element": "As", "height_ang": -0.63, "neighbours_ang": "1 B at 2.043, 1 B at 2.057, 2 As at 2.367", "bader_charge_e": -0.2}, {"element": "As", "height_ang": -0.63, "neighbours_ang": "2 B at 2.065, 1 B at 2.091, 1 As at 2.424", "bader_charge_e": -0.18}, {"element": "B", "height_ang": -0.35, "neighbours_ang": "1 B at 1.732, 1 As at 2.057, 2 As at 2.091", "bader_charge_e": 0.22}, {"element": "B", "height_ang": -0.34, "neighbours_ang": "2 B at 1.865, 1 As at 2.091, 1 As at 2.150", "bader_charge_e": 0.17}]}, "starts_on_the_coarser_mesh_r2SCAN": [{"start": "the ideal structure", "atoms": 120, "energy_mJ_per_m2": 747, "sideways_move_from_the_ideal_ang": 0.15, "ended": "as the one given"}, {"start": "the potential's lowest", "atoms": 120, "energy_mJ_per_m2": 747, "sideways_move_from_the_ideal_ang": 0.15}, {"start": "a shake of the best", "atoms": 120, "energy_mJ_per_m2": 747, "sideways_move_from_the_ideal_ang": 0.14}], "perfect_crystal_r2SCAN": {"space_group": "F-43m (216)", "unstrained_cell_to_which_the_indices_refer": {"a_ang": 4.785, "b_ang": 4.785, "c_ang": 4.785, "alpha": 90.0, "beta": 90.0, "gamma": 90.0}, "bulk_modulus_at_fixed_shape_and_sites_GPa": 141, "unstrained_gap_eV": 1.38, "atoms": [{"element": "B", "neighbours_ang": "4 As at 2.072", "bader_charge_e": 0.21}, {"element": "As", "neighbours_ang": "4 B at 2.072", "bader_charge_e": -0.21}]}, "structure_r2SCAN": {"space_group": "P2_1/m (11)", "cell_ang": [[3.383, 0.0, 0.0], [0.0, 8.287, 0.0], [0.0, 0.004, 58.649]], "atoms_ang": ["B 1.692 5.595 0.501", "As 1.692 3.523 0.505", "B 0.000 2.832 1.482", "As 0.000 0.761 1.481", "B 1.692 0.070 2.458", "As 1.692 6.286 2.454", "B 0.000 5.595 3.429", "As 0.000 3.523 3.436", "B 1.692 2.832 4.414", "As 1.692 0.761 4.412", "B 0.000 0.070 5.389", "As 0.000 6.286 5.380", "B 1.692 5.594 6.353", "As 1.692 3.522 6.369", "B 0.000 2.832 7.350", "As 0.000 0.761 7.345", "B 1.692 0.072 8.324", "As 1.692 6.287 8.299", "B 0.000 5.588 9.263", "As 0.000 3.518 9.309", "B 1.692 2.836 10.298", "As 1.692 0.765 10.284", "B 0.000 0.081 11.269", "As 0.000 6.294 11.197", "B 1.692 5.561 12.141", "As 1.692 3.498 12.270", "B 0.000 2.864 13.311", "As 0.000 0.783 13.233", "B 1.692 0.151 14.287", "As 1.692 6.401 14.003", "As 0.000 5.337 15.271", "B 0.000 3.300 14.987", "As 1.692 2.668 16.042", "B 1.692 0.587 15.963", "As 0.000 -0.048 17.005", "B 0.000 6.177 17.133", "As 1.692 5.444 18.077", "B 1.692 3.370 18.005", "As 0.000 2.686 18.991", "B 0.000 0.615 18.976", "As 1.692 -0.067 19.966", "B 1.692 6.150 20.012", "As 0.000 5.451 20.975", "B 0.000 3.378 20.950", "As 1.692 2.690 21.929", "B 1.692 0.619 21.924", "As 0.000 -0.071 22.905", "B 0.000 6.144 22.922", "As 1.692 5.452 23.895", "B 1.692 3.380 23.885", "As 0.000 2.690 24.862", "B 0.000 0.619 24.860", "As 1.692 -0.072 25.838", "B 1.692 6.143 25.845", "As 0.000 5.453 26.821", "B 0.000 3.381 26.816", "As 1.692 2.690 27.793", "B 1.692 0.618 27.792", "As 0.000 -0.072 28.770", "B 0.000 6.143 28.773", "As 1.692 5.453 29.750", "B 1.692 3.381 29.747", "As 0.000 2.690 30.723", "B 0.000 0.619 30.723", "As 1.692 -0.072 31.700", "B 1.692 6.143 31.703", "As 0.000 5.453 32.681", "B 0.000 3.381 32.676", "As 1.692 2.691 33.652", "B 1.692 0.619 33.653", "As 0.000 -0.073 34.629", "B 0.000 6.143 34.636", "As 1.692 5.454 35.615", "B 1.692 3.382 35.604", "As 0.000 2.691 36.578", "B 0.000 0.619 36.581", "As 1.692 -0.074 37.555", "B 1.692 6.141 37.574", "As 0.000 5.456 38.560", "B 0.000 3.387 38.527", "As 1.692 2.694 39.495", "B 1.692 0.620 39.505", "As 0.000 -0.087 40.470", "B 0.000 6.126 40.529", "As 1.692 5.480 41.553", "B 1.692 3.409 41.443", "As 0.000 2.666 42.357", "B 0.000 0.613 42.427", "As 1.692 -0.151 43.332", "B 1.692 6.065 43.621", "B 0.000 5.677 44.302", "As 0.000 3.606 44.591", "B 1.692 2.842 45.497", "As 1.692 0.789 45.566", "B 0.000 0.046 46.481", "As 0.000 6.262 46.371", "B 1.692 5.617 47.395", "As 1.692 3.542 47.453", "B 0.000 2.835 48.419", "As 0.000 0.761 48.429", "B 1.692 0.068 49.397", "As 1.692 6.286 49.364", "B 0.000 5.601 50.350", "As 0.000 3.529 50.369", "B 1.692 2.836 51.343", "As 1.692 0.764 51.346", "B 0.000 0.073 52.320", "As 0.000 6.289 52.308", "B 1.692 5.599 53.288", "As 1.692 3.528 53.295", "B 0.000 2.836 54.271", "As 0.000 0.764 54.272", "B 1.692 0.074 55.247", "As 1.692 6.289 55.243", "B 0.000 5.599 56.220", "As 0.000 3.527 56.224", "B 1.692 2.836 57.201", "As 1.692 0.765 57.200", "B 0.000 0.074 58.177", "As 0.000 6.290 58.174"]}, "notes_on_the_results": {"doubts": ["In r²SCAN the cell's two band edges lie on different boundaries, so its narrowing of the gap is only an upper limit for either."]}, "run_times": ["r²SCAN relaxation of the perfect crystal, in the DFT code (2 atoms): 7 s on 8 vCPUs (AMD EPYC).", "a search of a boundary's structures on the learned potential PET-MAD (120 atoms): 91 s on 16 vCPUs (AMD EPYC).", "r²SCAN relaxation of a fault, with single points of it and of the perfect crystal, in the DFT code (120 atoms): 3,027 s on 16 vCPUs (AMD EPYC 9755).", "HSE06 single points on r²SCAN's structures, in the DFT code (120 atoms): 41 s on one H100.", "PBEsol search for the perfect crystal's volume, in the DFT code (2 atoms): 7 s on 8 vCPUs (AMD EPYC).", "PBEsol single points on r²SCAN's structures, in the DFT code, 2 runs (120 atoms): 111 to 281 s each on 16 vCPUs (AMD EPYC 9755, Intel Xeon 6975P-C).", "LDA search for the perfect crystal's volume, in the DFT code (2 atoms): 5 s on 8 vCPUs (Intel Xeon).", "LDA single points on r²SCAN's structures, in the DFT code, 2 runs (120 atoms): 156 to 257 s each on 16 vCPUs (AMD EPYC 9755, Intel Xeon Platinum 8488C).", "TASK single points on r²SCAN's structures, in the DFT code, 2 runs (120 atoms): 819 to 1,540 s each on 16 vCPUs (AMD EPYC 9755, Intel Xeon Platinum 8259CL)."]}